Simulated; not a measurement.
{"formula": "Sc6Mg2N", "space_group": "Fm-3m", "property": "Bader charges", "method": {"name": "r²SCAN, with Bader's analysis of the density", "program": "our DFT code", "known_error": "In our tests on over 100 crystals, our DFT code's and VASP's mean charges of an element differed by 0.01 e in the median, and by about 0.3 e at most, in perchlorates, where our DFT code's match a calculation with all the electrons."}, "notes": ["A Bader charge is not an oxidation state: in a salt it's usually smaller, and in an alloy it also counts how the atoms share the space.", "Our own script averages the atoms' charges, and gives any maximum of the density on a bond between two like atoms of a non-metal or metalloid to those atoms.", "Electrons between the atoms, as in an electride, count as an atom's unless the density has a maximum there."], "caution": "Some of these results are doubtful; see the notes after them.", "values": {"mean_charges_e": {"Sc": 0.85, "Mg": null, "N": -2.25}, "mean_basin_volumes_Å3": {"Sc": 18.3, "Mg": 20.9, "N": 16.0}, "electrons_outside_the_atoms_per_formula_unit": null}, "structure": {"cell": {"a": 9.136}, "sites": [["Sc", "24e", 0.2423, 0, 0], ["Mg", "8c", 0.25, 0.25, 0.25], ["N", "4a", 0, 0, 0]], "relaxed_in": "r²SCAN", "starting_structure": "a calculated one from the Alexandria database"}, "ground_state": {"method": "r²SCAN", "program": "our DFT code", "energy_above_hull_meV_per_atom": 33, "magnetic_order": "none"}, "notes_on_the_results": {"notes": ["The density has maxima away from the nuclei, whose 2.61 electrons per formula unit belong to no atom.", "Some are so faint that a small change of the density could remove them. Mg has −0.11 e with them and about −1.03 without, so its charge is not settled.", "The basins leave out 12% of the cell, where the density is under 0.001 electrons per bohr³ or belongs to no atom."]}, "run_times": {"this_property": ["Our DFT code, r²SCAN single point with Bader charges (9 atoms, 8×8×8 k-mesh): 44 s on 4 vCPUs (AMD EPYC)."]}}